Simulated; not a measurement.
{"material": "amorphous Ta₄₈Al₂₇Hf₂₅ oxide", "nominal_atomic_percent": {"Al": 8.7, "Hf": 8.05, "O": 67.79, "Ta": 15.46}, "how_its_cells_were_made": "The learned potential PET-MAD-S 1.6 cooled 6 melts of about 99 atoms (starting temperature 4100 to 4500 K) at 90 to 99 K/ps, with its pressure corrected to DFT's, to 45% of their starting temperature, and then to 300 K in a few ps. VASP, in r²SCAN+rVV10 without spin, then relaxed each glass's atoms and volume at 0 K. Springs kept the hot anions from pairing. So fast a quench leaves more disorder than a real glass has, and the composition may really crystallise or unmix.", "cell": "Number 1 of 6. One cell's values scatter about the glass's.", "atoms_in_the_cell": {"Al": 9, "Hf": 8, "O": 67, "Ta": 15}, "structure": {"method": "A learned potential's quench, last relaxed in r²SCAN+rVV10 by our DFT code.", "cubic_cell_side_angstrom": 10.656, "positions_angstrom": {"Al": [[6.0, 0.89, 9.43], [0.05, 6.38, 6.32], [8.17, 3.89, 5.66], [4.17, 0.17, 7.7], [6.88, 10.52, 6.31], [4.87, 0.84, 1.83], [10.1, 1.33, 10.18], [6.58, 3.81, 7.89], [6.59, 6.24, 3.64]], "Hf": [[9.46, 1.36, 4.22], [0.88, 6.18, 9.32], [2.66, 1.93, 10.18], [9.81, 9.43, 6.22], [1.26, 3.78, 4.38], [9.5, 3.8, 8.75], [1.44, 0.56, 2.26], [9.39, 9.16, 1.72]], "O": [[5.04, 7.52, 3.47], [8.2, 3.11, 7.26], [9.86, 7.4, 2.48], [3.85, 6.2, 1.16], [5.9, 0.58, 7.54], [5.73, 10.08, 5.07], [6.9, 6.6, 1.94], [2.5, 10.23, 3.68], [7.81, 9.48, 2.84], [2.29, 8.2, 9.35], [7.68, 9.16, 7.21], [9.28, 7.43, 6.41], [6.07, 1.43, 0.67], [0.19, 8.52, 4.73], [7.69, 4.7, 9.37], [7.01, 7.52, 4.89], [7.86, 5.07, 4.18], [7.27, 5.23, 6.65], [3.27, 7.78, 5.58], [1.14, 6.41, 0.79], [0.88, 2.0, 3.53], [4.22, 0.78, 9.4], [10.54, 1.98, 8.54], [2.91, 5.94, 9.02], [9.68, 3.4, 4.74], [5.56, 6.75, 10.03], [10.23, 10.55, 2.95], [9.58, 10.3, 10.55], [5.46, 3.28, 6.3], [2.19, 7.47, 3.21], [1.66, 0.29, 8.96], [10.52, 0.98, 5.94], [2.37, 4.89, 3.04], [3.4, 3.65, 0.17], [10.02, 9.74, 8.21], [5.91, 4.59, 0.37], [8.16, 8.1, 0.32], [7.31, 2.55, 4.75], [8.92, 2.17, 2.43], [5.35, 7.07, 7.25], [10.32, 5.28, 7.65], [0.58, 5.69, 4.81], [8.8, 2.45, 10.36], [2.54, 2.84, 8.38], [0.86, 1.61, 0.52], [7.11, 10.2, 9.61], [1.45, 3.09, 6.28], [5.16, 5.07, 3.76], [3.25, 5.38, 6.59], [3.49, 3.3, 4.83], [1.41, 9.93, 6.46], [3.22, 1.04, 1.31], [10.54, 4.55, 2.59], [0.24, 4.48, 9.98], [3.89, 9.14, 7.67], [8.38, 4.7, 1.05], [3.17, 1.16, 6.68], [7.76, 7.21, 8.75], [4.95, 1.65, 3.36], [6.45, 2.56, 9.23], [1.03, 9.48, 1.01], [8.37, 10.64, 5.34], [5.17, 9.84, 2.19], [4.88, 4.36, 8.42], [10.32, 7.82, 9.67], [6.7, 3.4, 2.41], [1.35, 7.16, 7.28]], "Ta": [[1.98, 8.97, 4.91], [3.54, 3.61, 6.8], [4.27, 5.14, 10.11], [1.29, 1.34, 7.18], [6.12, 9.1, 3.56], [8.43, 9.01, 9.2], [3.69, 6.24, 2.93], [7.2, 6.31, 0.07], [7.09, 3.11, 0.38], [5.51, 3.14, 4.21], [7.16, 7.11, 6.82], [3.34, 7.39, 7.48], [0.68, 6.3, 2.53], [8.69, 3.98, 2.78], [0.93, 9.31, 9.77]]}}, "density": {"method": "The volume that VASP's r²SCAN+rVV10 gave after the learned potential's quench.", "known_error": "It was 4% from the measured density (root mean square) in 45 oxide glasses and dense films.", "g_per_cm3": 7.49}, "thermal_conductivity": {"method": "Calculated by the harmonic theory of Allen and Feldman, in r²SCAN+rVV10 without spin, by our plane-wave PAW DFT code. That relaxed the cell's atoms again at its volume, to 0.003 eV/Å, and found its force constants by perturbation theory, at 500 eV and Γ. They were interpolated to 4×4×4 wavevectors, with the long-ranged forces of the Born charges. A mode's diffusivity sums its couplings to the others by the heat flux, and we gave that sum's delta function a Gaussian's standard deviation of 1.2 meV, which is four spacings of the lower half of the modes. The modes have Bose–Einstein statistics, and the structure is frozen at every temperature. Anharmonicity, the long free paths of sound waves, any electrons' heat and a film's interfaces are left out.", "known_error": "It usually reads low, and it failed its check on films. For about 55 bulk oxide glasses at room temperature, it gave a median 0.8 of the measured value, and 0.65 to 1.1 for eight in ten. About a quarter of those were measured as diffusivities, which we multiplied by our own heat capacities. For 19 oxide and nitride films the median was 0.8 too, but that range was 0.5 to 1.6, and it predicted the changes between one laboratory's films no better than assuming none. In–Zn and In–Ga–Zn oxides read 0.45 to 0.75, and no oxide of Hf or Zr could be checked. Other temperatures are nearly unchecked, and the cold values can be much lower still, as Si₃N₄'s was at 100 K.", "at_300_k_w_per_m_k": 0.78, "along_x_y_and_z_at_300_k_w_per_m_k": [0.778, 0.748, 0.815], "by_temperature_w_per_m_k": {"100 K": 0.361, "150 K": 0.511, "200 K": 0.627, "250 K": 0.715, "300 K": 0.78, "400 K": 0.866, "500 K": 0.917, "600 K": 0.948}}, "dielectric_response": {"method": "Perturbation theory in r²SCAN+rVV10 by our DFT code, on a shifted 2×2×2 mesh, with the ions' part from the harmonic modes at Γ. One soft mode can dominate that part in a cell.", "known_error": "These weren't themselves checked against measurements. In 356 oxide cells both constants were a median 2% above those of a method in VASP, whose static constant erred by about 25% against measured oxides. That one was 1.6 to 1.8 times too high for five of nine films with much La or Zr, and only 0.4 to 0.6 of the four highest measured constants, those of Nb₂O₅, SrTa₂O₆, LaLuO₃ and a bismuth borate.", "electronic_dielectric_constant": 4.08, "static_dielectric_constant": 16.6, "mean_born_charges_e": {"Al": 3.16, "Hf": 5.09, "O": -2.31, "Ta": 5.69}}, "run_times": ["r²SCAN+rVV10 relaxation, perturbation theory with a field and Allen–Feldman sums in our DFT code (99 atoms): 633 s on 16 vCPUs (AMD EPYC)."]}